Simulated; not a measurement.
{"formula": "BiKrF7", "space_group": "P2_1/c", "property": "effective masses", "method": {"name": "r²SCAN+rVV10 without spin–orbit coupling or phonons, as the bare bands' conductivity masses, averaged over each edge's carriers at 300 K", "program": "The DFT code and BoltzTraP2 26.3.1"}, "notes": ["A carrier's mass is the harmonic mean over directions.", "The distance to the next band is the least at one k-point, among the states within 0.1 eV of the edge.", "Spin–orbit coupling on its heavy atoms can change the masses markedly.", "Values are capped at 50 mₑ. A heavier mass is only rough, and the interpolation's noise can make it far too light.", "Coordinates of k are in the reciprocal axes of the conventional cell.", "The remaining notes are on the crystal's structure and ground state.", "In a crystal of molecules, the gap in r²SCAN+rVV10 was typically 35 to 45% narrower than by G₀W₀ in our tests."], "values": {"electron_mass_mₑ": 3.4, "electron_masses_by_direction_mₑ": {"at 13° from the normal to the ab plane": 2.5, "at 13° from a": 3.2, "along b": 5.8}, "electron_density_of_states_mass_mₑ": 3.6, "effective_density_of_conduction_states_at_300_K_per_cm3": 1.7e+20, "conduction_bottom_at": "Γ", "distance_to_the_next_conduction_band_eV": 0.0, "hole_mass_mₑ": 15, "hole_masses_by_direction_mₑ": {"along b": 9.3, "at 24° from [10−1]": 14, "at 15° from [101]": "over 50"}, "hole_density_of_states_mass_mₑ": 15, "effective_density_of_valence_states_at_300_K_per_cm3": 1.5e+21, "valence_top_at": "near k = (0.14, 0, 0.37)", "distance_to_the_next_valence_band_eV": 0.0}, "structure": {"cell": {"a": 5.161, "b": 10.608, "c": 10.76, "beta": 96}, "sites": [["Bi", "4e", 0.097, 0.009, 0.2622], ["Kr", "4e", 0.4837, 0.7312, 0.9784], ["F", "4e", 0.0092, 0.6401, 0.1217], ["F", "4e", 0.0926, 0.5822, 0.3907], ["F", "4e", 0.1899, 0.103, 0.6963], ["F", "4e", 0.2555, 0.6359, 0.6826], ["F", "4e", 0.3038, 0.5611, 0.9335], ["F", "4e", 0.3528, 0.1221, 0.9781], ["F", "4e", 0.4176, 0.1105, 0.2482]], "relaxed_in": "r²SCAN+rVV10", "starting_structure": "a measured one from the Crystallography Open Database"}, "ground_state": {"method": "r²SCAN+rVV10", "program": "dft", "energy_above_hull_meV_per_atom": 0, "magnetic_order": "none"}, "notes_on_the_results": {"notes": ["The valence band comes within 0.02 eV of its top at Γ too.", "Holes, whose edge lies at a point near k = (0.14, 0, 0.37): 9.31 mₑ along b, 14.3 at 24° from [10−1] and 60 at 15° from [101], with a harmonic mean of 15.5. Their band comes within 0.02 eV of that edge at Γ, where the gap counts as direct. Their density-of-states mass, with all bands and valleys, is 15.3 mₑ. At the edge's own wavevector, the next band lies 0.07 eV lower. Among the states within 0.1 eV of the edge, that vertical distance falls to zero.", "The remaining notes are on the crystal's structure and ground state.", "Its volume ends 5% smaller than in the measured structure from which it began. The calculation leaves out thermal and zero-point expansion."], "on_the_method": {"known_error": "We have no test on crystals of molecules or on bands as narrow as its electrons' and holes', whose masses depend strongly on the functional, and whose real carriers often hop as small polarons."}}, "run_times": {"this_property": ["r²SCAN+rVV10 single point with band energies, 7 runs (36 atoms, 20 k-points): from 10 s (bands at 1 k-point) to 2.8 min (bands at 320 k-points) on 16 vCPUs (Intel Xeon), summing to 7.1 min.", "BoltzTraP2, band interpolation and Boltzmann transport (36 atoms, 24 bands, 463 irreducible k-points): 18 s on 4 vCPUs (AMD EPYC).", "Together these used 1.9 vCPU-hours."]}}